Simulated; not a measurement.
{"formula": "FeCo2", "space_group": "Cmmm", "property": "Bader charges", "method": {"name": "r²SCAN, with Bader's analysis of the density", "program": "our DFT code", "known_error": "In our tests on over 100 crystals, our DFT code's and VASP's mean charges of an element differed by 0.01 e in the median, and by about 0.3 e at most, in perchlorates, where our DFT code's match a calculation with all the electrons."}, "notes": ["Sites are numbered by element in the order of the structure's list, and are given only where an element's atoms differ by 0.05 e or more.", "A Bader charge is not an oxidation state: in a salt it's usually smaller, and in an alloy it also counts how the atoms share the space.", "Our own script averages the atoms' charges, and gives any maximum of the density on a bond between two like atoms of a non-metal or metalloid to those atoms.", "Electrons between the atoms, as in an electride, count as an atom's unless the density has a maximum there.", "The remaining notes are on the crystal's structure and ground state.", "r²SCAN puts the magnetic metals Cr, Fe and Co too low in energy beside many of their compounds, so one that has been made can seem unstable, most of all where that element is among its competing phases.", "r²SCAN can give a metal moments that are too large, or that the real one lacks, and can choose the wrong order."], "caution": "The crystal's structure or ground state is in some doubt; see the notes after the results.", "structure": {"cell": {"a": 2.811, "b": 12.031, "c": 3.994}, "sites": [["Fe", "4i", 0, 0.3344, 0], ["Co", "2a", 0, 0, 0], ["Co", "2c", 0.5, 0, 0.5], ["Co", "4j", 0, 0.1664, 0.5]], "relaxed_in": "r²SCAN", "starting_structure": "a calculated one from the Alexandria database"}, "values": {"mean_charges_e": {"Fe": 0.19, "Co": -0.1}, "charges_of_unlike_sites_e": {"Co1": -0.12, "Co2": -0.01, "Co3": -0.13}, "mean_basin_volumes_Å3": {"Fe": 10.9, "Co": 11.4}}, "ground_state": {"method": "r²SCAN", "program": "our DFT code", "energy_above_hull_meV_per_atom": 44, "magnetic_order": "ferromagnetic"}, "notes_on_the_results": {"notes": ["The remaining notes are on the crystal's structure and ground state.", "Another structure of this formula, one from Alexandria in space group P4/mmm, lies 32 meV per atom below the crystal."]}, "run_times": {"this_property": ["Our DFT code, r²SCAN single point with Bader charges (6 atoms, 1,280 k-points, spin-polarised): 2.9 min on 4 vCPUs (Intel Xeon)."]}}